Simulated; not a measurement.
{"formula": "C10H12O3", "space_group": "P-1", "property": "orbital make-up of the electronic states", "method": {"name": "r²SCAN+rVV10, with Löwdin's projections of the states", "program": "our DFT code", "known_error": "In our tests on 61 crystals, our DFT code and VASP agreed within 0.05 eV on a centre and 1 point on a share nine times in ten, but another choice of orbitals often changes a share by 10 to 60% of itself, and typically moves a centre by 0.1 eV, or by 0.3 for an early metal's d and 0.7 for a metal's p."}, "notes": ["Our DFT code projects the states on free atoms' orbitals, made orthogonal by Löwdin's method, and our own script averages over energy, so counts and shares are approximate.", "A shell's centre is the mean energy of the middle 80% of its filled states, over all its element's atoms, and its marks are the means around their 10% and 90% points. Its count includes its share of the bonds, so a formally empty shell has one too.", "What a shell has below the lowest energy that is counted, as in the 2s bands of N, O and F, is left out, so its count can be short.", "Energies are from the valence-band top, and states are counted down to −12 eV. A shell may have gaps between its marks, so its centre is a mean and needn't be a level. Weight in a distant band can pull a mark far out, and the centre too.", "The shares of the highest filled and the lowest empty state are means over any states that are degenerate with them. Those within 0.3 eV can differ, since a flatter band nearby can outweigh that state.", "The rest of the states lies in shells that aren't named, such as most elements' outer s, or in no orbital, as between the atoms.", "The remaining notes are on the crystal's structure and ground state.", "In a crystal of molecules, the gap in r²SCAN+rVV10 was typically 35 to 45% narrower than by G₀W₀ in our tests."], "values": {"filled_shells": {"C 2p": {"electrons_per_atom": 2.8, "centre_eV": -4.85, "lower_mark_eV": -8.8, "upper_mark_eV": -1.2}, "H 1s": {"electrons_per_atom": 0.7, "centre_eV": -5.38, "lower_mark_eV": -10.0, "upper_mark_eV": -2.7}, "O 2p": {"electrons_per_atom": 4.5, "centre_eV": -4.85, "lower_mark_eV": -9.2, "upper_mark_eV": -1.9}}, "shares_within_0.3_eV_of_the_valence_band_top_percent": {"C 2p": 75, "O 2p": 18, "H 1s": 5, "the rest": 1}, "shares_within_0.3_eV_of_the_conduction_band_bottom_percent": {"C 2p": 58, "O 2p": 24, "H 1s": 11, "the rest": 7}, "shares_of_the_highest_filled_state_percent": {"C 2p": 70, "O 2p": 22, "H 1s": 6, "the rest": 1}, "shares_of_the_lowest_empty_state_percent": {"C 2p": 66, "O 2p": 16, "H 1s": 12, "the rest": 6}}, "structure": {"cell": {"a": 6.613, "b": 6.734, "c": 10.554, "alpha": 72.62, "beta": 83.16, "gamma": 67.98}, "sites": [["C", "2i", 0.0286, 0.3034, 0.4106], ["C", "2i", 0.2057, 0.5965, 0.5508], ["C", "2i", 0.2229, 0.8086, 0.1524], ["C", "2i", 0.2714, 0.7122, 0.8238], ["C", "2i", 0.307, 0.403, 0.2771], ["C", "2i", 0.3279, 0.3118, 0.941], ["C", "2i", 0.3431, 0.8761, 0.7412], ["C", "2i", 0.3751, 0.5706, 0.1913], ["C", "2i", 0.4097, 0.489, 0.8568], ["C", "2i", 0.4466, 0.1805, 0.3114], ["H", "2i", 0.0404, 0.1755, 0.3628], ["H", "2i", 0.0556, 0.8222, 0.1804], ["H", "2i", 0.1258, 0.2198, 0.5014], ["H", "2i", 0.1061, 0.756, 0.8634], ["H", "2i", 0.1537, 0.3821, 0.9612], ["H", "2i", 0.23, 0.8806, 0.0452], ["H", "2i", 0.237, 0.0499, 0.7156], ["H", "2i", 0.2677, 0.9107, 0.1995], ["H", "2i", 0.3538, 0.1834, 0.8908], ["H", "2i", 0.3946, 0.0523, 0.3786], ["H", "2i", 0.4132, 0.2288, 0.0358], ["H", "2i", 0.4349, 0.6817, 0.4471], ["O", "2i", 0.0976, 0.4717, 0.3255], ["O", "2i", 0.2737, 0.7478, 0.4691], ["O", "2i", 0.3179, 0.3985, 0.5909]], "relaxed_in": "r²SCAN+rVV10", "starting_structure": "a measured one from the Crystallography Open Database"}, "ground_state": {"method": "r²SCAN+rVV10", "program": "our DFT code", "energy_above_hull_meV_per_atom": 153, "magnetic_order": "none"}, "notes_on_the_results": {"notes": ["The remaining notes are on the crystal's structure and ground state.", "Its volume ends 6% smaller than in the measured structure from which it began. The calculation leaves out thermal and zero-point expansion."]}, "run_times": {"this_property": ["Our DFT code, r²SCAN+rVV10 single point with density of states (50 atoms, 60 k-points, 540-point k-mesh for the density of states): 93 s on 16 vCPUs (AMD EPYC)."]}}